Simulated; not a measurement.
{"formula": "MgZn2As2", "space_group": "P-3m1", "property": "dielectric response", "method": {"name": "r²SCAN perturbation theory, at 0 K", "program": "dft", "known_error": "In our tests against measurements, in r²SCAN, electronic permittivities of main-group and closed-shell compounds were typically 4% too high (65 crystals), and static ones from 20 to 40 were 16% off (20, mostly measured at room temperature)."}, "notes": ["In our tests on crystals that have gaps under 1.5 eV and no Pb or Bi, the electronic permittivity was up to 40% off.", "The indices and the reflectance, at normal incidence, hold well below the gap and above the vibrations, and the polarisability is by Clausius and Mossotti's relation. A single permittivity is a mean over directions, and the single index and the reflectance follow from the mean electronic permittivity. The principal indices are listed lowest first, and the birefringence is their spread.", "Tensors have x along a and y in the plane of a and b, and a Born tensor is that of the atom at its site's listed position, with a row for each direction of the field.", "The listed frequencies are harmonic, at Γ and transverse, with each degenerate set given once. Stability away from Γ wasn't calculated."], "caution": "Some of these results are doubtful; see the notes after them.", "structure": {"cell": {"a": 4.05, "c": 6.688}, "sites": [["Mg", "1a", 0, 0, 0], ["Zn", "2d", "1/3", "2/3", 0.3732], ["As", "2d", "1/3", "2/3", 0.7605]], "relaxed_in": "r²SCAN", "starting_structure": "a calculated one, made by putting other elements into a structure from the Materials Project or the Crystallography Open Database and relaxing it with the learned potential PET-OMat"}, "values": {"static_permittivity": 28.7, "electronic_permittivity": 12.5, "ionic_permittivity": 16.2, "refractive_index": 3.54, "principal_refractive_indices": [3.517, 3.555, 3.555], "birefringence": 0.037, "reflectance_below_the_gap": 0.313, "electronic_polarisability_Å3_per_formula_unit": 18.0, "static_permittivity_tensor": [[27.7, 0, 0], [0, 27.7, 0], [0, 0, 30.8]], "electronic_permittivity_tensor": [[12.6, 0, 0], [0, 12.6, 0], [0, 0, 12.4]], "born_charges_e": [{"site": "Mg", "mean": 3.12, "tensor": [[2.88, 0, 0], [0, 2.88, 0], [0, 0, 3.6]]}, {"site": "Zn", "mean": 1.9, "tensor": [[2.06, 0, 0], [0, 2.06, 0], [0, 0, 1.6]]}, {"site": "As", "mean": -3.46, "tensor": [[-3.5, 0, 0], [0, -3.5, 0], [0, 0, -3.4]]}], "infrared_active_frequencies_cm-1": [146, 153, 179, 240], "permittivity_that_each_adds": [4.38, 5.67, 5.67, 0.46], "other_optical_frequencies_cm-1": [75, 129, 189, 191], "highest_polar_longitudinal_frequency_cm-1": 273}, "ground_state": {"method": "r²SCAN", "program": "dft", "energy_above_hull_meV_per_atom": 0, "magnetic_order": "none"}, "notes_on_the_results": {"notes": ["The k-mesh may be coarse for the vibrations. It wasn't refined further, since a small error in their forces would change the static permittivity by under 4%.", "The least direct gap is only 1.23 eV in r²SCAN, whose gaps are usually too narrow, so the electronic permittivity and the figures that grow with it may be too large. In our tests r²SCAN's ε∞ was 7% above measurement in GaAs, but 29% in Cu₂O, whose band edge has d states.", "Of the 16.2 that the ions add to the mean permittivity, 5.67 comes from the vibration at 179 cm⁻¹ (kinetic energy 49% As and 49% Zn), 5.67 from that at 153 cm⁻¹ (49% As, 30% Zn and 21% Mg) and 4.38 from that at 146 cm⁻¹ (90% Mg). The polar vibrations' mean frequency, weighted by what each adds and taken over inverse squares, is 160 cm⁻¹.", "The lowest optical vibration's kinetic energy is 56% As and 44% Zn, and the highest one's 71% Mg and 27% Zn.", "The structure's symmetry forbids piezoelectricity.", "The remaining notes are on the crystal's structure and ground state.", "In r²SCAN, a gap as narrow as this crystal's is often half the real one, or less."]}, "run_times": {"this_property": ["r²SCAN DFPT Γ-point phonons, permittivity and Born charges with their ground state (5 atoms, 288 k-points, 972-point k-mesh for the density and further k-points of its own for the field's response): 32 s on 16 vCPUs (AMD EPYC)."]}}